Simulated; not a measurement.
{"material": "amorphous Hf₅₃Al₂₅Zr₂₂ oxide", "nominal_atomic_percent": {"Al": 8.7, "Hf": 18.43, "O": 65.22, "Zr": 7.65}, "how_its_cells_were_made": "The learned potential PET-MAD-S 1.6 cooled 6 melts of about 100 atoms (starting temperature 4200 to 4500 K) at 93 to 99 K/ps, with its pressure corrected to DFT's, to 45% of their starting temperature, and then to 300 K in a few ps. VASP, in r²SCAN+rVV10 without spin, then relaxed each glass's atoms and volume at 0 K. Springs kept the hot anions from pairing. So fast a quench leaves more disorder than a real glass has, and the composition may really crystallise or unmix.", "cell": "Number 4 of 6. One cell's values scatter about the glass's.", "atoms_in_the_cell": {"Al": 8, "Hf": 18, "O": 64, "Zr": 8}, "structure": {"method": "A learned potential's quench, last relaxed in r²SCAN+rVV10 by our DFT code.", "cubic_cell_side_angstrom": 10.612, "positions_angstrom": {"Al": [[8.3, 4.41, 5.63], [9.4, 2.77, 3.23], [2.23, 8.59, 8.6], [6.18, 1.58, 10.43], [4.65, 9.29, 10.43], [7.29, 9.53, 9.42], [5.22, 3.47, 1.8], [0.4, 7.77, 6.7]], "Hf": [[0.77, 4.42, 6.65], [0.98, 6.05, 9.61], [6.18, 2.36, 5.2], [2.26, 8.41, 1.38], [8.43, 4.57, 0.7], [0.88, 0.55, 7.08], [5.87, 6.66, 0.77], [8.22, 9.91, 5.73], [2.9, 1.45, 1.01], [0.67, 2.92, 9.71], [7.48, 10.59, 2.65], [3.53, 2.68, 7.0], [2.88, 8.34, 5.14], [7.42, 7.31, 3.59], [4.84, 10.36, 7.52], [0.3, 5.86, 3.57], [2.28, 2.64, 3.94], [5.25, 5.31, 4.43]], "O": [[9.67, 4.38, 2.44], [0.84, 9.27, 7.78], [0.26, 1.95, 3.88], [4.08, 7.79, 0.85], [1.46, 4.52, 0.29], [8.12, 5.43, 7.2], [5.58, 0.1, 9.6], [3.27, 10.15, 0.62], [0.88, 1.68, 0.82], [7.61, 3.05, 6.76], [5.48, 3.52, 3.58], [6.96, 3.63, 1.46], [9.37, 8.34, 6.45], [0.93, 6.89, 1.84], [9.05, 1.39, 2.1], [8.59, 9.53, 1.08], [9.42, 7.34, 3.18], [6.6, 8.88, 2.77], [3.91, 2.26, 5.08], [6.34, 0.92, 1.44], [5.67, 6.44, 2.85], [4.66, 5.01, 0.96], [2.33, 8.86, 3.29], [0.07, 1.04, 9.01], [2.91, 0.77, 7.57], [4.25, 9.52, 5.87], [8.09, 3.02, 4.39], [5.36, 1.63, 7.01], [9.35, 0.67, 6.76], [0.98, 7.17, 5.08], [1.28, 10.08, 5.37], [7.82, 6.61, 1.47], [2.33, 0.85, 2.92], [0.43, 9.63, 1.52], [9.31, 2.97, 10.32], [6.86, 9.64, 7.57], [2.63, 2.33, 9.74], [3.12, 6.17, 9.32], [1.64, 4.29, 8.53], [5.44, 4.24, 6.18], [3.87, 9.05, 8.83], [9.81, 6.09, 10.52], [4.74, 2.5, 0.32], [9.21, 10.05, 3.99], [6.2, 8.43, 10.36], [2.47, 7.61, 7.11], [8.42, 8.17, 9.08], [1.72, 4.55, 3.92], [1.39, 8.02, 10.05], [6.92, 5.38, 9.96], [0.3, 6.27, 7.69], [2.81, 4.61, 6.38], [6.91, 2.67, 9.2], [7.22, 5.57, 4.71], [3.35, 3.06, 2.22], [10.12, 3.31, 7.83], [6.85, 0.54, 4.64], [4.06, 6.72, 5.26], [9.96, 4.87, 5.24], [1.51, 2.45, 6.22], [4.44, 4.09, 8.42], [8.19, 0.47, 9.7], [5.78, 6.51, 7.74], [7.16, 8.17, 5.42]], "Zr": [[9.6, 7.73, 1.16], [3.41, 4.24, 10.2], [6.53, 4.43, 8.15], [0.62, 10.48, 3.51], [8.67, 1.96, 8.27], [7.71, 7.4, 7.41], [9.81, 0.53, 0.45], [3.87, 6.04, 7.37]]}}, "density": {"method": "The volume that VASP's r²SCAN+rVV10 gave after the learned potential's quench.", "known_error": "It was 4% from the measured density (root mean square) in 45 oxide glasses and dense films.", "g_per_cm3": 7.2}, "thermal_conductivity": {"method": "Calculated by the harmonic theory of Allen and Feldman, in r²SCAN+rVV10 without spin, by our plane-wave PAW DFT code. That relaxed the cell's atoms again at its volume, to 0.003 eV/Å, and found its force constants by perturbation theory, at 500 eV and Γ. They were interpolated to 4×4×4 wavevectors, with the long-ranged forces of the Born charges. A mode's diffusivity sums its couplings to the others by the heat flux, and we gave that sum's delta function a Gaussian's standard deviation of 1.2 meV, which is four spacings of the lower half of the modes. The modes have Bose–Einstein statistics, and the structure is frozen at every temperature. Anharmonicity, the long free paths of sound waves, any electrons' heat and a film's interfaces are left out.", "known_error": "It usually reads low, and it failed its check on films. For about 55 bulk oxide glasses at room temperature, it gave a median 0.8 of the measured value, and 0.65 to 1.1 for eight in ten. About a quarter of those were measured as diffusivities, which we multiplied by our own heat capacities. For 19 oxide and nitride films the median was 0.8 too, but that range was 0.5 to 1.6, and it predicted the changes between one laboratory's films no better than assuming none. In–Zn and In–Ga–Zn oxides read 0.45 to 0.75, and no oxide of Hf or Zr could be checked. Other temperatures are nearly unchecked, and the cold values can be much lower still, as Si₃N₄'s was at 100 K.", "at_300_k_w_per_m_k": 0.85, "along_x_y_and_z_at_300_k_w_per_m_k": [0.881, 0.835, 0.835], "by_temperature_w_per_m_k": {"100 K": 0.376, "150 K": 0.545, "200 K": 0.678, "250 K": 0.777, "300 K": 0.85, "400 K": 0.943, "500 K": 0.995, "600 K": 1.03}}, "dielectric_response": {"method": "Perturbation theory in r²SCAN+rVV10 by our DFT code, on a shifted 2×2×2 mesh, with the ions' part from the harmonic modes at Γ. One soft mode can dominate that part in a cell.", "known_error": "These weren't themselves checked against measurements. In 356 oxide cells both constants were a median 2% above those of a method in VASP, whose static constant erred by about 25% against measured oxides. That one was 1.6 to 1.8 times too high for five of nine films with much La or Zr, and only 0.4 to 0.6 of the four highest measured constants, those of Nb₂O₅, SrTa₂O₆, LaLuO₃ and a bismuth borate.", "electronic_dielectric_constant": 4.1, "static_dielectric_constant": 17.4, "mean_born_charges_e": {"Al": 3.14, "Hf": 4.94, "O": -2.39, "Zr": 4.89}}, "run_times": ["r²SCAN+rVV10 relaxation, perturbation theory with a field and Allen–Feldman sums in our DFT code (98 atoms): 694 s on 16 vCPUs (AMD EPYC)."]}